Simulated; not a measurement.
{"formula": "SrAu2Zn", "space_group": "Pnma", "property": "electric field gradients and quadrupole couplings", "method": {"name": "r²SCAN", "program": "dft", "known_error": "These runs use's own PAW data, which differ from the ground state's."}, "notes": ["The gradients are for atoms at rest. Vzz is the tensor's principal value of largest size. A coupling is the size of eQVzz/h, for the isotope's tabulated quadrupole moment Q (Stone, IAEA, INDC(NDS)-0833, 2021).", "Spin–orbit coupling is left out, which can move the gradients at and beside Au. In our tests it moved some heavy elements' by next to nothing, and Bi's in Bi₂Se₃ by over half."], "caution": "Some of these results are doubtful; see the notes after them.", "structure": {"cell": {"a": 7.934, "b": 7.247, "c": 6.069}, "sites": [["Sr", "4c", 0.0283, 0.25, 0.1393], ["Au", "8d", 0.1741, 0.0565, 0.5862], ["Zn", "4c", 0.3707, 0.25, 0.8584]], "relaxed_in": "r²SCAN", "starting_structure": "a calculated one from the Alexandria database"}, "values": {"sites": {"Sr": {"Vzz_1e21_V_per_m2": -3.0, "asymmetry": 0.87, "isotope": "87Sr", "quadrupole_coupling_size_MHz": 22.1, "highest_NQR_line_MHz": 3.45}, "Au": {"Vzz_1e21_V_per_m2": -21.5, "asymmetry": 0.8, "Vzz_axis": "towards a neighbouring Zn", "isotope": "197Au", "quadrupole_coupling_size_MHz": 284, "highest_NQR_line_MHz": 157}, "Zn": {"Vzz_1e21_V_per_m2": 5.32, "asymmetry": 0.13, "isotope": "67Zn", "quadrupole_coupling_size_MHz": 15.7, "highest_NQR_line_MHz": 4.69}}}, "ground_state": {"method": "r²SCAN", "program": "dft", "energy_above_hull_meV_per_atom": 26, "magnetic_order": "none"}, "notes_on_the_results": {"notes": ["By Löwdin's projections in the DFT code, Au's d orbitals hold 9.74 electrons, and dxy + dx²−y² − (dxz + dyz)/2 − dz² is +0.02, with z along the axis of Vzz. These counts move charge from anions to cations, so they compare only between sites with like neighbours, and to about 0.03 electron. A positive imbalance makes Vzz more positive, but uneven p orbitals, which aren't counted, often outweigh it.", "The gradient at Au is less sure than the known error says. Those of linear gold(I) were 11 to 38% too small, and those of square-planar gold(III) up to 1.9 mm/s off, most of all where the measured one is near zero.", "At Sr and Zn, a coarser mesh of k-points may change the gradient by up to a quarter, or by 0.04 × 10²¹ V/m² where it is small.", "Where the asymmetry is near 1, Vzz's sign and axis say little."]}, "run_times": {"this_property": ["r²SCAN single point with electric field gradients (16 atoms, 560 k-points): 2.2 min on 4 vCPUs (Intel Xeon).", "r²SCAN single point with electric field gradients on a coarser k-mesh as a check (16 atoms, 240 k-points): 89 s on 4 vCPUs (Intel Xeon).", "r²SCAN single point (16 atoms, 240 k-points): 28 s on 16 vCPUs (Intel Xeon).", "Together these used 22 vCPU-minutes."]}}